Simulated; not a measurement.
{"formula": "Y2In2SeS3", "space_group": "P3m1", "property": "dielectric response", "method": {"name": "r²SCAN perturbation theory for the field, and r²SCAN+rVV10 finite displacements for the vibrations, at 0 K", "program": "dft", "known_error": "In our tests against measurements, in r²SCAN, electronic permittivities of main-group and closed-shell compounds were typically 4% too high (65 crystals), and static ones from 20 to 40 were 16% off (20, mostly measured at room temperature)."}, "notes": ["In our tests on crystals that have gaps under 1.5 eV and no Pb or Bi, the electronic permittivity was up to 40% off.", "The indices and the reflectance, at normal incidence, hold well below the gap and above the vibrations, and the polarisability is by Clausius and Mossotti's relation. A single permittivity is a mean over directions, and the single index and the reflectance follow from the mean electronic permittivity. The principal indices are listed lowest first, and the birefringence is their spread.", "Tensors have x along a and y in the plane of a and b, and a Born tensor is that of the atom at its site's listed position, with a row for each direction of the field. An element's sites are numbered in the structure's order.", "The listed frequencies are harmonic, at Γ and transverse, with each degenerate set given once. Stability away from Γ wasn't calculated.", "The static permittivity is for a cell that keeps its shape, so it leaves out any part from a piezoelectric strain."], "caution": "The crystal's structure or ground state is in some doubt; see the notes after the results.", "structure": {"cell": {"a": 3.983, "c": 15.096}, "sites": [["Y", "1a", 0, 0, 0], ["Y", "1a", 0, 0, 0.4925], ["In", "1b", "1/3", "2/3", 0.2438], ["In", "1c", "2/3", "1/3", 0.7508], ["Se", "1b", "1/3", "2/3", 0.6049], ["S", "1b", "1/3", "2/3", 0.9022], ["S", "1c", "2/3", "1/3", 0.1015], ["S", "1c", "2/3", "1/3", 0.3953]], "relaxed_in": "r²SCAN+rVV10", "starting_structure": "a calculated one from the Open Quantum Materials Database"}, "values": {"static_permittivity": 33.6, "electronic_permittivity": 7.92, "ionic_permittivity": 25.7, "refractive_index": 2.82, "principal_refractive_indices": [2.766, 2.766, 2.911], "birefringence": 0.145, "reflectance_below_the_gap": 0.226, "electronic_polarisability_Å3_per_formula_unit": 34.5, "static_permittivity_tensor": [[25.2, 0, 0], [0, 25.2, 0], [0, 0, 50.4]], "electronic_permittivity_tensor": [[7.65, 0, 0], [0, 7.65, 0], [0, 0, 8.47]], "born_charges_e": [{"site": "Y1", "mean": 3.78, "tensor": [[4.07, 0, 0], [0, 4.07, 0], [0, 0, 3.2]]}, {"site": "Y2", "mean": 3.64, "tensor": [[4.01, 0, 0], [0, 4.01, 0], [0, 0, 2.91]]}, {"site": "In1", "mean": 2.49, "tensor": [[1.9, 0, 0], [0, 1.9, 0], [0, 0, 3.67]]}, {"site": "In2", "mean": 2.42, "tensor": [[1.91, 0, 0], [0, 1.91, 0], [0, 0, 3.43]]}, {"site": "Se", "mean": -2.91, "tensor": [[-2.88, 0, 0], [0, -2.88, 0], [0, 0, -2.99]]}, {"site": "S1", "mean": -3.12, "tensor": [[-2.98, 0, 0], [0, -2.98, 0], [0, 0, -3.4]]}, {"site": "S2", "mean": -3.16, "tensor": [[-3.01, 0, 0], [0, -3.01, 0], [0, 0, -3.46]]}, {"site": "S3", "mean": -3.15, "tensor": [[-3.03, 0, 0], [0, -3.03, 0], [0, 0, -3.37]]}], "infrared_active_frequencies_cm-1": [34, 43, 48, 69, 85, 100, 139, 194, 201, 210, 211, 244, 270, 298], "permittivity_that_each_adds": [0.18, 0.28, 5.53, 12.1, 0.73, 0.0, 1.11, 3.12, 0.08, 0.24, 1.27, 1.05, 0.0, 0.01], "other_optical_frequencies_cm-1": [], "highest_polar_longitudinal_frequency_cm-1": 305}, "ground_state": {"method": "r²SCAN+rVV10", "program": "dft", "energy_above_hull_meV_per_atom": 87, "magnetic_order": "none"}, "notes_on_the_results": {"notes": ["Of the 25.7 that the ions add to the mean permittivity, 12.1 comes from the vibration at 69 cm⁻¹ (kinetic energy 54% In, 22% Se and 18% S), 5.53 from that at 48 cm⁻¹ (62% In and 21% Y) and 3.12 from that at 194 cm⁻¹ (68% S and 32% Y). The lowest vibration that adds 0.1 or more is at 34 cm⁻¹ (82% In), and adds 0.18. The polar vibrations' mean frequency, weighted by what each adds and taken over inverse squares, is 68 cm⁻¹.", "The lowest optical vibration's kinetic energy is 82% In, and the highest one's 64% S and 35% Y.", "The remaining notes are on the crystal's structure and ground state.", "At its size, the gap in r²SCAN+rVV10 is typically 20 to 40% too narrow, by our tests, and can be under half the real one."]}, "run_times": {"this_property": ["r²SCAN+rVV10 finite-difference Γ-point phonons with their ground state (8 atoms, 98 k-points): 62 s on 16 vCPUs (Intel Xeon).", "r²SCAN DFPT permittivity and Born charges with their ground state (8 atoms, 98 k-points, further k-points of its own for the field's response): 33 s on 16 vCPUs (Intel Xeon).", "Together these used 25 vCPU-minutes."]}}